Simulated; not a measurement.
{"formula": "RbLi6NbO6", "space_group": "R-3m", "property": "electric field gradients and quadrupole couplings", "method": {"name": "r²SCAN", "program": "dft", "known_error": "In our tests on 74 crystals, 83 quadrupole couplings of various elements lay typically 10% from the measured ones, and within 25% four times in five, though small ones can be far off."}, "notes": ["The gradients are for atoms at rest. Vzz is the tensor's principal value of largest size. A coupling is the size of eQVzz/h, for the isotope's tabulated quadrupole moment Q (Stone, IAEA, INDC(NDS)-0833, 2021).", "The remaining notes are on the crystal's structure and ground state.", "In a wide-gap oxide of Ti, V, Nb, Ta, Mo or W, the gap in r²SCAN is typically 0 to 15% below the measured edge of absorption, by our tests."], "values": {"sites": {"Rb": {"Vzz_1e21_V_per_m2": -4.27, "asymmetry": 0.0, "isotope": "87Rb", "quadrupole_coupling_size_MHz": 13.8, "highest_NQR_line_MHz": 6.89}, "Li": {"Vzz_1e21_V_per_m2": 0.24, "asymmetry": 0.31, "isotope": "7Li", "quadrupole_coupling_size_MHz": 0.228, "highest_NQR_line_MHz": 0.116}, "Nb": {"Vzz_1e21_V_per_m2": 5.03, "asymmetry": 0.0, "Vzz_axis": "along c", "isotope": "93Nb", "quadrupole_coupling_size_MHz": 38.9, "highest_NQR_line_MHz": 6.49}, "O": {"Vzz_1e21_V_per_m2": 0.93, "asymmetry": 0.52, "isotope": "17O", "quadrupole_coupling_size_MHz": 0.575, "highest_NQR_line_MHz": 0.165}}}, "structure": {"cell": {"a": 8.239, "c": 7.247}, "sites": [["Rb", "3a", 0, 0, 0], ["Li", "18g", 0.3428, 0, 0.5], ["Nb", "3b", 0, 0, 0.5], ["O", "18h", 0.1186, 0.8814, 0.652]], "relaxed_in": "r²SCAN", "starting_structure": "a calculated one, made by putting other elements into a structure from the Materials Project or the Crystallography Open Database and relaxing it with the learned potential PET-OMat"}, "ground_state": {"method": "r²SCAN", "program": "dft", "energy_above_hull_meV_per_atom": 0, "magnetic_order": "none"}, "notes_on_the_results": {"notes": ["By Löwdin's projections, Nb's d orbitals hold 3.11 electrons, and dxy + dx²−y² − (dxz + dyz)/2 − dz² is +0.02, with z along the axis of Vzz. These counts move charge from anions to cations, so they compare only between sites with like neighbours, and to about 0.03 electron. A positive imbalance makes Vzz more positive, but uneven p orbitals, which aren't counted, often outweigh it."]}, "run_times": {"this_property": ["r²SCAN single point with electric field gradients (14 atoms, 7×7×7 k-mesh): 8 s on 4 vCPUs (AMD EPYC).", "r²SCAN single point (14 atoms, 7×7×7 k-mesh): 15 s on 4 vCPUs (Intel Xeon).", "Together these used 92 vCPU-seconds."]}}